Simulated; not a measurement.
{"formula": "Fe3N", "space_group": "C222_1", "property": "orbital make-up of the electronic states", "method": {"name": "r²SCAN, with Löwdin's projections of the states", "program": "our DFT code", "known_error": "In our tests on 61 crystals, our DFT code and VASP agreed within 0.05 eV on a centre and 1 point on a share nine times in ten, but another choice of orbitals often changes a share by 10 to 60% of itself, and typically moves a centre by 0.1 eV, or by 0.3 for an early metal's d and 0.7 for a metal's p."}, "notes": ["Our DFT code projects the states on free atoms' orbitals, made orthogonal by Löwdin's method, and our own script averages over energy, so counts and shares are approximate.", "A shell's centre is the mean energy of the middle 80% of its filled states, over all its element's atoms, and its marks are the means around their 10% and 90% points. Its count includes its share of the bonds, so a formally empty shell has one too.", "What a shell has below the lowest energy that is counted, as in the 2s bands of N, O and F, is left out, so its count can be short.", "Energies are from the Fermi level, and states are counted down to −12 eV. A shell may have gaps between its marks, so its centre is a mean and needn't be a level. Weight in a distant band can pull a mark far out, and the centre too.", "Densities of states are of both spins, and are converged to about 5%, except beside narrow peaks and in dips. Those at the Fermi level are averaged over about 0.1 eV, so beside a steep edge they take in its tail.", "The rest of the states lies in shells that aren't named, such as most elements' outer s, or in no orbital, as between the atoms. Most metals' empty p shells aren't projected on, so their neighbours' counts and shares take in part of that weight.", "The remaining notes are on the crystal's structure and ground state.", "r²SCAN can give a metal moments that are too large, or that the real one lacks, and can choose the wrong order."], "caution": "The crystal's structure or ground state is in some doubt; see the notes after the results.", "structure": {"cell": {"a": 4.787, "b": 8.03, "c": 4.36}, "sites": [["Fe", "4a", 0.159, 0, 0], ["Fe", "8c", 0.1556, 0.3469, 0.0134], ["N", "4b", 0, 0.8215, 0.25]], "relaxed_in": "r²SCAN", "starting_structure": "a measured one from the Crystallography Open Database"}, "values": {"filled_shells": {"Fe 3d": {"electrons_per_atom": 6.6, "centre_eV": -3.14, "lower_mark_eV": -5.9, "upper_mark_eV": -1.1}, "N 2p": {"electrons_per_atom": 4.4, "centre_eV": -6.86, "lower_mark_eV": -8.3, "upper_mark_eV": -2.6}}, "states_at_the_fermi_level_per_eV_per_atom": 0.44, "mean_states_per_eV_per_atom_in_ranges_from_the_fermi_level": {"−1.5 to 0 eV": 0.62, "−0.3 to 0 eV": 0.29, "0 to 0.3 eV": 0.68, "0 to 1.5 eV": 0.93}, "shares_at_the_fermi_level_percent": {"Fe 3d": 81, "N 2p": 7, "the rest": 11}, "states_at_the_fermi_level_per_eV_per_atom_of_its_element": {"Fe 3d": 0.48, "N 2p": 0.13}}, "ground_state": {"method": "r²SCAN", "program": "our DFT code", "energy_above_hull_meV_per_atom": 76, "magnetic_order": "antiferromagnetic"}, "notes_on_the_results": {"notes": ["Within 1.5 eV of the Fermi level the density of states, per eV and atom and averaged over about 0.1 eV, is highest (1.23) at the upper end of that range. Within 1.5 eV of the Fermi level it is lowest (0.25) at −0.20 eV.", "The remaining notes are on the crystal's structure and ground state.", "The crystal's relaxation began in space group P6_322 with 8 atoms in the primitive cell, and didn't keep that symmetry.", "Against the structure on which the magnetic orders were first compared, the lowest one's relaxation strains the crystal by up to 2.3% and shifts atoms by up to 0.10 Å."]}, "run_times": {"this_property": ["Our DFT code, r²SCAN single point with density of states (16 atoms, 320 k-points, 1,680-point k-mesh for the density of states, spin-polarised): 1.9 min on 16 vCPUs (AMD EPYC)."]}}